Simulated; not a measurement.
{"material": "amorphous Al₀.₅Hf₀.₅O₁.₀₇N₀.₄₆ on Si", "family": "amorphous insulators on silicon, germanium and other cubic channels", "design": {"channel": "Si", "host": "Hf", "guest": "Al", "share": 0.5, "nitrogen": 0.3}, "what": "one cell of amorphous Al₀.₅Hf₀.₅O₁.₀₇N₀.₄₆", "formula": "Al22Hf22N20O47", "method": "Quenched from the melt with the learned potential PET-MAD, which also gave the vibrations, and relaxed with its cell in r²SCAN (our DFT code). The gap with vibrations is from one snapshot, so its difference from the gap at rest is noisy. A gap is at Γ. It passes over one filled level for every 20 anions, and up to as many empty ones that are spread over fewer than ten atoms. The optical permittivity is from r²SCAN in VASP.", "check_against_measurements": {"summary": "This method failed its check, against internal photoemission from one group on 12 channels and photoemission from seven groups on silicon. Between channels, a change in the insulator's conduction edge over the channel's valence edge was 0.68 eV off (root mean square), where 0.5 was allowed and predicting no change gives 0.70. A change of insulator was 0.69 eV off for electrons, against 0.64, and 0.87 for holes, against 0.92. Without silica, both were about twice as far off as predicting no change. Against internal photoemission, the conduction edges of insulators other than silica lay 0.5 eV too low on silicon, on average, and 0.5 eV too high on germanium. Barriers for holes were 0.7 eV too high on average, and Al₂O₃'s and HfO₂'s on silicon 0.9 to 2.3 eV too high. Nine of the alloy channels weren't compared, SiGe among them. The channel's gap, which the barrier for electrons subtracts, is unchecked, as are the density, the permittivity and the bonds.", "properties": {}}, "caveats": ["By our own rule, a cell is partly crystallised if its cations' strongest Bragg peak is over half a perfect crystal's. Glassy ones have 0.15 to 0.4 of it, and some lie between.", "The hybrid's gaps of these glasses can miss those of real films by about 2 eV either way. Silica's is 9.9 eV against a measured 8.9 (Afanas'ev and Stesmans, 2000)."], "quench_ps": 13.8, "partly_crystallised": false, "density_g_cm3": 6.978, "optical_permittivity_zz": 4.307, "gap_ev": {"r2scan": 3.679, "hse06": 4.563, "dielectric_dependent_pbe0": 5.165, "dielectric_dependent_pbe0_with_vibrations": 4.804}, "cations": {"Al": {"anions_around": 4.273, "median_bond_angstrom": 1.827}, "Hf": {"anions_around": 6.227, "median_bond_angstrom": 2.14}}, "largest_force_left_ev_angstrom": 0.044, "structure_from_learned_potential": {"lattice_angstrom": [[11.003, 0.0, 0.0], [0.0, 11.003, 0.0], [0.0, 0.0, 11.003]], "sites_fractional": [["O", 0.8437, 0.754, 0.7002], ["O", 0.5554, 0.0184, 0.2508], ["O", 0.1181, 0.2712, 0.415], ["N", 0.5081, 0.2658, 0.1168], ["Al", 0.8994, 0.1014, 0.1013], ["Al", 0.8634, 0.7091, 0.1439], ["Al", 0.5275, 0.7416, 0.4878], ["Hf", 0.1165, 0.4129, 0.699], ["N", 0.224, 0.2803, 0.1148], ["O", 0.4262, 0.8556, 0.5755], ["N", 0.7096, 0.2426, 0.8873], ["Hf", 0.6744, 0.3474, 0.5581], ["Hf", 0.9425, 0.5424, 0.4014], ["O", 0.3164, 0.057, 0.1393], ["O", 0.1921, 0.3338, 0.8479], ["Hf", 0.8458, 0.9107, 0.8162], ["Al", 0.0108, 0.0431, 0.3462], ["O", 0.4966, 0.6297, 0.84], ["O", 0.7822, 0.446, 0.4393], ["Al", 0.5723, 0.244, 0.7819], ["O", 0.9488, 0.3834, 0.2618], ["Al", 0.4569, 0.4663, 0.8309], ["O", 0.0616, 0.2369, 0.6686], ["Al", 0.5085, 0.3394, 0.356], ["O", 0.3378, 0.4962, 0.9638], ["N", 0.3553, 0.2717, 0.3305], ["Al", 0.9545, 0.3638, 0.0974], ["O", 0.3819, 0.8426, 0.0931], ["O", 0.2526, 0.484, 0.4423], ["N", 0.0871, 0.6208, 0.297], ["O", 0.0097, 0.4329, 0.5406], ["O", 0.2774, 0.3194, 0.6128], ["N", 0.8229, 0.2475, 0.623], ["Al", 0.3672, 0.2063, 0.1736], ["O", 0.9949, 0.8063, 0.154], ["O", 0.6036, 0.4081, 0.7232], ["N", 0.6951, 0.82, 0.8803], ["O", 0.9198, 0.1431, 0.439], ["O", 0.7957, 0.4067, 0.0786], ["Hf", 0.8923, 0.2325, 0.8001], ["Hf", 0.4085, 0.9242, 0.2639], ["Hf", 0.6377, 0.157, 0.0474], ["O", 0.4283, 0.3066, 0.8249], ["Hf", 0.3696, 0.694, 0.9906], ["O", 0.3394, 0.5212, 0.7118], ["O", 0.8112, 0.9942, 0.0064], ["O", 0.0647, 0.5886, 0.7792], ["N", 0.7642, 0.1663, 0.1871], ["Hf", 0.8198, 0.8358, 0.5007], ["N", 0.0395, 0.0667, 0.1823], ["Hf", 0.6187, 0.662, 0.2514], ["Al", 0.9573, 0.5369, 0.9012], ["Hf", 0.2932, 0.1924, 0.7804], ["O", 0.9642, 0.3956, 0.8144], ["N", 0.2095, 0.067, 0.9123], ["O", 0.582, 0.715, 0.6425], ["O", 0.9504, 0.6828, 0.5191], ["Hf", 0.2959, 0.6436, 0.3576], ["Al", 0.2066, 0.395, 0.9926], ["O", 0.2196, 0.8217, 0.352], ["Hf", 0.202, 0.3765, 0.2907], ["Al", 0.0981, 0.9859, 0.8111], ["Al", 0.7168, 0.4095, 0.9361], ["O", 0.5675, 0.45, 0.9578], ["N", 0.0641, 0.4752, 0.0362], ["O", 0.8119, 0.9715, 0.6413], ["Hf", 0.2382, 0.9126, 0.5294], ["O", 0.5168, 0.6403, 0.0961], ["N", 0.0212, 0.8423, 0.8566], ["N", 0.5837, 0.4713, 0.2641], ["Hf", 0.2663, 0.1784, 0.4757], ["Al", 0.3631, 0.4616, 0.5606], ["O", 0.7213, 0.7857, 0.1429], ["O", 0.6806, 0.7397, 0.4248], ["Al", 0.6856, 0.8895, 0.0263], ["O", 0.5628, 0.9916, 0.0191], ["O", 0.5845, 0.1783, 0.6291], ["O", 0.7163, 0.0051, 0.4431], ["Al", 0.0596, 0.7926, 0.3048], ["Al", 0.9844, 0.2671, 0.5252], ["Hf", 0.0429, 0.7405, 0.6824], ["Al", 0.044, 0.7742, 0.0017], ["Al", 0.8004, 0.1012, 0.5438], ["Al", 0.6726, 0.0998, 0.3192], ["N", 0.465, 0.7517, 0.3257], ["N", 0.3498, 0.8178, 0.8478], ["N", 0.2972, 0.5315, 0.2018], ["Hf", 0.4692, 0.4552, 0.1122], ["Al", 0.1625, 0.1188, 0.0819], ["O", 0.4127, 0.6236, 0.5132], ["N", 0.4631, 0.0827, 0.8174], ["Hf", 0.6837, 0.6708, 0.7878], ["N", 0.9522, 0.8881, 0.3882], ["N", 0.6479, 0.2514, 0.3871], ["O", 0.215, 0.7321, 0.6053], ["O", 0.9546, 0.2271, 0.0089], ["Al", 0.1425, 0.5856, 0.1401], ["Hf", 0.7517, 0.3626, 0.2668], ["O", 0.922, 0.6649, 0.0005], ["O", 0.497, 0.3985, 0.5042], ["O", 0.183, 0.7018, 0.0348], ["Hf", 0.4803, 0.0276, 0.6459], ["O", 0.1031, 0.9246, 0.6584], ["O", 0.9568, 0.0664, 0.8156], ["Hf", 0.3804, 0.9717, 0.9495], ["Hf", 0.3908, 0.7066, 0.6987], ["O", 0.3706, 0.0211, 0.4176], ["O", 0.7893, 0.5346, 0.8625], ["O", 0.8191, 0.6093, 0.2608], ["O", 0.1448, 0.0441, 0.4388], ["N", 0.3041, 0.0727, 0.6328]]}, "structure_after_r2scan": {"lattice_angstrom": [[10.787, -0.259, 0.113], [-0.259, 11.239, -0.16], [0.113, -0.16, 10.908]], "sites_fractional": [["O", 0.846, 0.7486, 0.7033], ["O", 0.5646, 0.0205, 0.2369], ["O", 0.1095, 0.2636, 0.4127], ["N", 0.5146, 0.2658, 0.1069], ["Al", 0.8997, 0.1035, 0.1062], ["Al", 0.8664, 0.7108, 0.1502], ["Al", 0.5283, 0.7494, 0.4899], ["Hf", 0.1227, 0.4116, 0.7006], ["N", 0.2295, 0.2766, 0.1092], ["O", 0.4276, 0.8611, 0.5752], ["N", 0.7074, 0.2427, 0.8854], ["Hf", 0.6701, 0.3571, 0.5682], ["Hf", 0.952, 0.538, 0.4058], ["O", 0.318, 0.0558, 0.138], ["O", 0.1934, 0.3251, 0.8441], ["Hf", 0.8405, 0.9013, 0.819], ["Al", 0.0071, 0.0369, 0.3471], ["O", 0.489, 0.6319, 0.8402], ["O", 0.785, 0.4499, 0.4426], ["Al", 0.5641, 0.2136, 0.7953], ["O", 0.9619, 0.3879, 0.2621], ["Al", 0.4628, 0.468, 0.8237], ["O", 0.0566, 0.2352, 0.6653], ["Al", 0.5031, 0.3512, 0.3594], ["O", 0.3408, 0.4919, 0.9614], ["N", 0.3514, 0.2747, 0.3271], ["Al", 0.9544, 0.3596, 0.0958], ["O", 0.3958, 0.8447, 0.0892], ["O", 0.2448, 0.4839, 0.4395], ["N", 0.0904, 0.6311, 0.2978], ["O", 0.0106, 0.4294, 0.5432], ["O", 0.2748, 0.3217, 0.6069], ["N", 0.8169, 0.2454, 0.6242], ["Al", 0.3705, 0.2057, 0.1707], ["O", 0.0014, 0.8118, 0.1566], ["O", 0.6099, 0.4668, 0.7134], ["N", 0.6984, 0.8005, 0.8923], ["O", 0.9092, 0.1288, 0.4416], ["O", 0.7976, 0.4036, 0.0782], ["Hf", 0.8978, 0.2266, 0.7997], ["Hf", 0.4107, 0.9221, 0.2613], ["Hf", 0.6443, 0.153, 0.0529], ["O", 0.4382, 0.3088, 0.8145], ["Hf", 0.3742, 0.6924, 0.9903], ["O", 0.326, 0.5227, 0.7093], ["O", 0.8078, 0.9957, 0.0121], ["O", 0.0708, 0.5862, 0.7833], ["N", 0.7688, 0.1753, 0.1958], ["Hf", 0.8311, 0.8145, 0.5139], ["N", 0.0388, 0.0689, 0.1841], ["Hf", 0.6183, 0.6624, 0.2523], ["Al", 0.9626, 0.5318, 0.9066], ["Hf", 0.2964, 0.188, 0.7762], ["O", 0.9664, 0.3908, 0.8192], ["N", 0.2123, 0.0655, 0.9099], ["O", 0.5824, 0.7247, 0.6461], ["O", 0.9571, 0.6777, 0.5256], ["Hf", 0.2929, 0.6438, 0.3578], ["Al", 0.2086, 0.3882, 0.9898], ["O", 0.2283, 0.8295, 0.347], ["Hf", 0.1946, 0.3701, 0.2862], ["Al", 0.0938, 0.9832, 0.8144], ["Al", 0.7202, 0.4078, 0.9346], ["O", 0.572, 0.4561, 0.9534], ["N", 0.0691, 0.4682, 0.0351], ["O", 0.8018, 0.9596, 0.6371], ["Hf", 0.2349, 0.9166, 0.5294], ["O", 0.5164, 0.6368, 0.0985], ["N", 0.0192, 0.8403, 0.8645], ["N", 0.58, 0.4747, 0.2629], ["Hf", 0.2602, 0.1819, 0.4736], ["Al", 0.3578, 0.4679, 0.5562], ["O", 0.725, 0.7865, 0.1492], ["O", 0.683, 0.7441, 0.4261], ["Al", 0.6816, 0.8856, 0.0332], ["O", 0.567, 0.9916, 0.0024], ["O", 0.5727, 0.2055, 0.6318], ["O", 0.6578, 0.0375, 0.4714], ["Al", 0.0652, 0.7951, 0.3046], ["Al", 0.9749, 0.2636, 0.5258], ["Hf", 0.0489, 0.7339, 0.6924], ["Al", 0.0514, 0.7711, 0.0052], ["Al", 0.7901, 0.0941, 0.5532], ["Al", 0.663, 0.1154, 0.3267], ["N", 0.4666, 0.758, 0.3256], ["N", 0.3417, 0.8125, 0.8489], ["N", 0.293, 0.5267, 0.203], ["Hf", 0.4674, 0.4519, 0.108], ["Al", 0.1662, 0.1139, 0.08], ["O", 0.4131, 0.6263, 0.5102], ["N", 0.4638, 0.0742, 0.7978], ["Hf", 0.6809, 0.6529, 0.7845], ["N", 0.952, 0.8818, 0.3923], ["N", 0.6385, 0.2664, 0.3855], ["O", 0.2149, 0.7339, 0.5983], ["O", 0.9528, 0.2237, 0.0079], ["Al", 0.1418, 0.5819, 0.1405], ["Hf", 0.7478, 0.3719, 0.2683], ["O", 0.9334, 0.6549, 0.0126], ["O", 0.4953, 0.4084, 0.5083], ["O", 0.1875, 0.6976, 0.0382], ["Hf", 0.487, 0.0407, 0.6004], ["O", 0.0987, 0.9187, 0.6606], ["O", 0.9531, 0.0605, 0.8138], ["Hf", 0.3832, 0.9688, 0.9393], ["Hf", 0.3901, 0.7091, 0.6986], ["O", 0.3874, 0.0304, 0.4215], ["O", 0.798, 0.5326, 0.8637], ["O", 0.8207, 0.6083, 0.264], ["O", 0.1465, 0.0394, 0.4326], ["N", 0.2989, 0.0774, 0.624]]}, "run_times": ["r²SCAN and HSE06 on the channel's crystal in our DFT code (8 atoms): 26 s on 16 vCPUs (Intel Xeon).", "melt, quench and vibrations of the glass with PET-MAD, 6 runs (111 atoms): 2,237 to 5,123 s each on 4 vCPUs (AMD EPYC).", "r²SCAN relaxation of the glass in our DFT code, 6 runs (111 atoms): 168 to 415 s each on 16 vCPUs (AMD EPYC, Intel Xeon).", "levels of the glass in our DFT code, once with HSE06 and twice with dielectric-dependent PBE0, 6 runs (111 atoms): 306 to 1,129 s each on 16 vCPUs (AMD EPYC, Intel Xeon).", "melt and quench of the insulator on the channel with PET-MAD, 10 runs (228 atoms): 511 to 2,838 s each on 16 vCPUs (AMD EPYC, Intel Xeon).", "r²SCAN relaxation of the stack in our DFT code, 10 runs (228 atoms): 135 to 395 s each on 16 vCPUs (AMD EPYC, Intel Xeon)."]}